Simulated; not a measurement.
{"formula": "Mg14MnSn", "space_group": "Amm2", "property": "Mössbauer parameters", "of": {"nucleus": "119Sn"}, "method": {"name": "r²SCAN", "program": "dft", "known_error": "In our tests its isomer shifts missed 27 measured ones by 0.12 mm/s on average, and its splittings were typically a quarter off, and too large for tin(II)."}, "notes": ["The parameters are for atoms at rest. Velocities are for the γ ray of 23.87 keV. The splitting has the sign of eQVzz, for the excited level's tabulated quadrupole moment Q of −132 mb (Stone, IAEA, INDC(NDS)-0833, 2021).", "The hyperfine field rests on the calculated magnetic order, leaves out its orbital and dipolar parts, and isn't given as a value. At Sb in Pd₂MnSb it was 15% too large (Phys. Rev. C 13, OSTI 7362589).", "The isomer shift is against CaSnO₃ or SnO₂, from the density at the nucleus by a straight line that is fitted to the measured shifts of 27 sites. How well it ranks similar crystals hasn't been tested.", "Spin–orbit coupling is left out, which can move the gradients at and beside Sn. In our tests it moved some heavy elements' by next to nothing, and Bi's in Bi₂Se₃ by over half.", "The gradients are those of the magnetic state, whose order, uneven filling of the orbitals or slight distortion can give a site a gradient or an asymmetry that the structure's symmetry forbids.", "The remaining notes are on the crystal's structure and ground state.", "r²SCAN can give a metal moments that are too large, or that the real one lacks, and can choose the wrong order."], "caution": "The crystal's structure or ground state is in some doubt; see the notes after the results.", "structure": {"cell": {"a": 10.233, "b": 6.275, "c": 10.949}, "sites": [["Mg", "2a", 0, 0, 0], ["Mg", "2a", 0, 0, 0.4997], ["Mg", "4c", 0.249, 0, 0.6669], ["Mg", "4c", 0.2535, 0, 0.1637], ["Mg", "4d", 0, 0.2494, 0.2511], ["Mg", "4e", 0.5, 0.2509, 0.7488], ["Mg", "8f", 0.2555, 0.2454, 0.9168], ["Mn", "2b", 0.5, 0, 0.0021], ["Sn", "2b", 0.5, 0, 0.5015]], "relaxed_in": "r²SCAN", "starting_structure": "a calculated one from the Alexandria database"}, "values": {"sites": {"Sn": {"isomer_shift_mm_per_s": 2.19, "quadrupole_splitting_mm_per_s": -0.24, "Vzz_1e21_V_per_m2": 2.76, "asymmetry": 0.45, "Vzz_axis": "along a", "contact_hyperfine_field_T": null}}}, "ground_state": {"method": "r²SCAN", "program": "dft", "energy_above_hull_meV_per_atom": 48, "magnetic_order": "antiferromagnetic", "kind_of_order_is_decided_in_this_method": false}, "notes_on_the_results": {"notes": ["At Sn, a coarser mesh of k-points changes the quadrupole splitting by 0.03 mm/s.", "At Sn the calculation gives a contact hyperfine field of size 30.5 T.", "By Löwdin's projections, Sn's valence shell holds 1.83 s and 4.10 p electrons, of which the p orbital along the axis of Vzz holds 1.38 electrons, and the two across it 1.36 each on average. These counts move charge from anions to cations, so they compare only between sites with like neighbours, and to about 0.03 electron. In our tests an imbalance of under 0.2 electron followed the gradient poorly. In a few test crystals an s electron was worth about +3.6 mm/s of shift, and a p electron −0.4.", "The remaining notes are on the crystal's structure and ground state.", "The magnetic order is undecided, since the lowest states are too close to rank with confidence."]}, "run_times": {"this_property": ["r²SCAN single point with electric field gradients, 2 runs (32 atoms, spin-polarised): 62 s (160 k-points) and 1.9 min (96 k-points) on 16 vCPUs.", "r²SCAN single point (32 atoms, 324 k-points, spin-polarised): 6.3 min on 16 vCPUs (Intel Xeon).", "Together these used 2.4 vCPU-hours."]}}